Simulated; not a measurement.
{"formula": "CH5BN2S", "space_group": "Pnma", "property": "relaxed structure and formation energy", "method": {"name": "r²SCAN+rVV10", "program": "dft", "known_error": "On molecular and organic crystals with hydrogen in our tests, none with a Hubbard U, it put 14 formation energies 0.1 eV per atom below their measured enthalpies, and made volumes 5% too small, on average. Its competing phases and elements may have used any of our builds. Put on one zero, their energies agreed within 0.13 meV per atom in nine of ten, but about one magnetic run in fifty ended in another state."}, "notes": ["The hull is built from a list of measured and predicted phases of these elements, in the same method. Most of those were relaxed by a learned potential and then loosely by DFT, which in a few left the potential's cell as it was.", "The formation energy leaves out zero-point energy, which matters with so much hydrogen, and in our tests those of compounds rich in N–H bonds lay 0.06 to 0.19 eV per atom below their measured enthalpies.", "The cohesive energy is relative to free atoms, and not to free molecules.", "A label such as H1 counts that element's sites, in the structure's order.", "Our list of phases has no other structure of this formula, so none was compared.", "In a crystal of molecules, the gap in r²SCAN+rVV10 was typically 35 to 45% narrower than by G₀W₀ in our tests."], "structure": {"cell": {"a": 9.021, "b": 6.526, "c": 7.077}, "sites": [["C", "4c", 0.058, 0.25, 0.0885], ["H", "4c", 0.2432, 0.25, 0.5108], ["H", "8d", 0.1081, 0.1238, 0.6168], ["H", "8d", 0.1592, 0.596, 0.3242], ["B", "4c", 0.266, 0.25, 0.8185], ["N", "4c", 0.1529, 0.25, 0.9758], ["N", "4c", 0.1747, 0.25, 0.6266], ["S", "4c", 0.4274, 0.25, 0.2564]], "relaxed_in": "r²SCAN+rVV10", "before_relaxation": {"source": "a measured one from the Crystallography Open Database", "space_group": "Pnma", "cell": {"a": 9.25, "b": 6.781, "c": 7.152}, "sites": [["C", "4c", 0.0613, 0.25, 0.0843], ["H", "4c", 0.226, 0.25, 0.508], ["H", "8d", 0.109, 0.146, 0.621], ["H", "8d", 0.166, 0.612, 0.331], ["B", "4c", 0.2635, 0.25, 0.8177], ["N", "4c", 0.1496, 0.25, 0.9736], ["N", "4c", 0.1753, 0.25, 0.6287], ["S", "4c", 0.4332, 0.25, 0.2598]]}}, "values": {"formation_energy_eV_per_atom": -0.262, "energy_above_hull_meV_per_atom": 264, "cohesive_energy_eV_per_atom": 4.1, "band_gap_eV": 4.21, "gap_is_direct": false, "least_direct_gap_eV": 4.22, "density_g_per_cm3": 1.4, "volume_Å3_per_atom": 10.42, "magnetic_order": "none", "dimensions_of_bonding": 0, "is_polar": false, "nearest_neighbours_Å": {"H–N": 1.02, "C–N": 1.17, "H–B": 1.21, "C–S": 1.61}, "neighbours": {"C": "1 N at 1.17 Å and 1 S at 1.61 Å (N–C–S 180°)", "H1": "1 N at 1.03 Å, facing 1 S at 2.45 Å (N–H···S 174°)", "H2": "1 N at 1.02 Å, facing 1 S at 2.65 Å (N–H···S 142°)", "H3": "1 B at 1.21 Å", "B": "2 H at 1.21 Å (112° apart) and 2 N at 1.51 and 1.59 Å (N–B–N 106°)", "N1": "1 C at 1.17 Å and 1 B at 1.51 Å (C–N–B 175°)", "N2": "3 H (2 at 1.02 and 1 at 1.03 Å) and 1 B at 1.59 Å", "S": "1 C at 1.61 Å"}, "lowest_mixture_of_other_formulas": [{"formula": "(NH4)2S", "space_group": "Fm-3m", "share_of_atoms": 0.412, "formation_energy_eV_per_atom": -0.377, "structure_is_from": "OQMD"}, {"formula": "BN", "space_group": "P6_3/mmc", "share_of_atoms": 0.2, "formation_energy_eV_per_atom": -1.409, "structure_is_from": "the Materials Project"}, {"formula": "(NH4)2S5", "space_group": "P2_1/c", "share_of_atoms": 0.188, "formation_energy_eV_per_atom": -0.3, "structure_is_from": "the Materials Project"}, {"formula": "CH4", "space_group": "I-43m", "share_of_atoms": 0.125, "formation_energy_eV_per_atom": -0.258, "structure_is_from": "the Materials Project"}, {"formula": "C", "share_of_atoms": 0.075}], "energy_above_that_mixture_meV_per_atom": 264}, "measured": ["Measured at an unlisted temperature: a = 9.250 Å, b = 6.781 Å and c = 7.152 Å (Kendall and Lipscomb, Inorganic Chemistry 12, 2920, 1973; COD 4343669). The relaxed volume is 7.1% smaller. In the measured cell, the relaxed fractional coordinates put every atom but H within 0.06 Å of its measured place, and every H within 0.16 Å. A measured place of H is often rough, above all where it was found with X-rays, which hardly see H and put it too near the atom that it is bonded to. One C atom's nearest N in the measured crystal lies at 1.14 Å, and in the relaxed one those two lie 1.17 Å apart. Either the calculation or the measurement may be at fault, since published coordinates are often much less sure than the cell.", "Measured: volume 11.22 Å³/atom (diffraction)."], "notes_on_the_results": {"notes": ["DFT reaches this structure both by itself and after a learned potential has taken the relaxation's first steps. No distortion of lower symmetry was looked for, except any that an order of spins or orbitals brings, so the crystal may be unstable against one.", "Its volume ends 7% smaller than in the measured structure from which it began. The calculation leaves out thermal and zero-point expansion.", "The strongest bonds, judged by their lengths, form separate CH₅BN₂S groups, and the shortest contact between those is H–S at 2.45 Å. Between atoms other than H it is N–S at 3.17 Å.", "The formation energy is relative to graphite, H₂ molecules, α-rhombohedral B, N₂ molecules and orthorhombic S₈.", "The relaxed crystal is itself among the listed phases, one from the Materials Project, and the Materials Project or the COD lists a sample in its space group.", "No moments survive from a start with parallel spins.", "The band gap is indirect, from a point near k = (0.36, 0, 0) to Γ. At their nearest, the two edges' k-points lie 0.25 Å⁻¹ apart. The least direct gap lies at Γ. Here k is in the reciprocal axes of the conventional cell."]}, "run_times": {"relaxation_and_ground_state": ["The learned potential PET-MAD, first guess at the structure, which DFT may not use (40 atoms): 22 s on 4 vCPUs (AMD EPYC).", "r²SCAN+rVV10 single point, 2 runs (40 atoms, 24 k-points, spin-polarised): 8 to 13 s each on 16 vCPUs (Intel Xeon).", "r²SCAN+rVV10 relaxation, 3 runs (40 atoms): from 12 s (3×3×3 k-mesh, 7 steps) to 16 s (24 k-points, 8 steps) on 16 vCPUs (Intel Xeon), summing to 41 s.", "r²SCAN+rVV10 single point with band energies, 3 runs (40 atoms, 24 k-points): from 6 s (bands at 8 k-points) to 11 s (bands at 53 k-points) on 16 vCPUs (Intel Xeon), summing to 26 s.", "Together these used 25 vCPU-minutes."]}}